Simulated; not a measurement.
{"formula": "W2Fe3Ir4", "space_group": "C2/m", "property": "Mössbauer parameters", "of": {"nucleus": "193Ir"}, "method": {"name": "r²SCAN", "program": "dft", "known_error": "These runs use the DFT code's usual PAW data, as the ground state did."}, "notes": ["The hyperfine field rests on the calculated magnetic order, leaves out its orbital and dipolar parts, which can be as large, and isn't given as a value. It has hardly been tested at this nucleus, and may be several times off.", "Spin–orbit coupling is left out, which can move the gradients at and beside W and Ir. In our tests it moved some heavy elements' by next to nothing, and Bi's in Bi₂Se₃ by over half.", "The gradients are those of the magnetic state, whose order, uneven filling of the orbitals or slight distortion can give a site a gradient or an asymmetry that the structure's symmetry forbids.", "The remaining notes are on the crystal's structure and ground state.", "r²SCAN puts the magnetic metals Cr, Fe and Co too low in energy beside many of their compounds, so one that has been made can seem unstable, most of all where that element is among its competing phases.", "r²SCAN can give a metal moments that are too large, or that the real one lacks, and can choose the wrong order."], "structure": {"cell": {"a": 8.526, "b": 3.799, "c": 8.066, "beta": 107.17}, "sites": [["W", "4i", 0.3334, 0, 0.7796], ["Fe", "2a", 0, 0, 0], ["Fe", "4i", 0.3349, 0, 0.4438], ["Ir", "4i", 0.0045, 0, 0.3375], ["Ir", "4i", 0.3354, 0, 0.1117]], "relaxed_in": "r²SCAN", "starting_structure": "a calculated one from the Alexandria database"}, "values": {"sites": {"Ir1": {"isomer_shift_mm_per_s": 0.84, "quadrupole_splitting_mm_per_s": -0.71, "Vzz_1e21_V_per_m2": -4.37, "asymmetry": 0.59, "Vzz_axis": "along its bonds to Fe and W", "contact_hyperfine_field_T": null}, "Ir2": {"isomer_shift_mm_per_s": 0.88, "quadrupole_splitting_mm_per_s": -0.51, "Vzz_1e21_V_per_m2": -3.27, "asymmetry": 0.29, "Vzz_axis": "at 52° to its shortest bond (to W)", "contact_hyperfine_field_T": null}}, "mean_isomer_shift_mm_per_s": 0.86}, "ground_state": {"method": "r²SCAN", "program": "dft", "energy_above_hull_meV_per_atom": 102, "magnetic_order": "ferromagnetic"}, "notes_on_the_results": {"notes": ["The parameters are for atoms at rest. Velocities are for the γ ray of 73 keV. The splitting has the sign of eQVzz, for the ground level's tabulated quadrupole moment Q of +751 mb (Stone, IAEA, INDC(NDS)-0833, 2021). A site's number counts its element's sites in the structure's order.", "At Ir1 the calculation gives a contact hyperfine field of −42.8 T, counted as positive along the crystal's net spin moment.", "At Ir2 the calculation gives a contact hyperfine field of −28.3 T, counted as positive along the crystal's net spin moment.", "By Löwdin's projections in the DFT code, Ir1's d orbitals hold 7.98 electrons, and dxy + dx²−y² − (dxz + dyz)/2 − dz² is −0.08, with z along the axis of Vzz; Ir2's d orbitals hold 7.94 electrons, and dxy + dx²−y² − (dxz + dyz)/2 − dz² is +0.01, with z along the axis of Vzz. These counts move charge from anions to cations, so they compare only between sites with like neighbours, and to about 0.03 electron. A positive imbalance makes Vzz more positive, but uneven p orbitals, which aren't counted, often outweigh it.", "The isomer shift is against Ir metal, from the density at the nucleus by a straight line that is fitted to the measured shifts of 7 sites. So few sites make the known error itself unsure, and five of them are complex ions, which we calculated in salts of our own choice."]}, "run_times": {"this_property": ["r²SCAN single point with electric field gradients (9 atoms, 3,456 k-points, spin-polarised): 2.9 min on 16 vCPUs (Intel Xeon).", "r²SCAN single point with electric field gradients on a coarser k-mesh as a check (9 atoms, 1,600 k-points, spin-polarised): 1.9 min on 16 vCPUs (Intel Xeon).", "r²SCAN single point (9 atoms, 784 k-points, spin-polarised): 53 s on 16 vCPUs (AMD EPYC).", "Together these used 90 vCPU-minutes."]}}